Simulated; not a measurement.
{"formula": "Mn8O13F3", "space_group": "P1", "property": "Bader charges", "method": {"name": "r²SCAN+U (U = 1.7 eV on Mn), with Bader's analysis of the density", "program": "our DFT code", "known_error": "In our tests on over 100 crystals, our DFT code's and VASP's mean charges of an element differed by 0.01 e in the median, and by about 0.3 e at most, in perchlorates, where our DFT code's match a calculation with all the electrons."}, "notes": ["Sites are numbered by element in the order of the structure's list, and are given only where an element's atoms differ by 0.05 e or more.", "A Bader charge is not an oxidation state: in a salt it's usually smaller, and in an alloy it also counts how the atoms share the space.", "Our own script averages the atoms' charges, and gives any maximum of the density on a bond between two like atoms of a non-metal or metalloid to those atoms.", "Electrons between the atoms, as in an electride, count as an atom's unless the density has a maximum there.", "The remaining notes are on the crystal's structure and ground state.", "r²SCAN+U can choose the wrong magnetic order, or give one to a crystal that really has none."], "caution": "The crystal's structure or ground state is in some doubt; see the notes after the results.", "values": {"mean_charges_e": {"Mn": 1.99, "O": -1.05, "F": -0.74}, "charges_of_unlike_sites_e": {"Mn1": 1.91, "Mn2": 2.04, "Mn3": 2.04, "Mn4": 1.91, "Mn5": 1.93, "Mn6": 2.02, "Mn7": 2.03, "Mn8": 2.04, "O1": -1.05, "O2": -1.06, "O3": -1.08, "O4": -1.03, "O5": -1.06, "O6": -1.07, "O7": -1.06, "O8": -1.06, "O9": -1.03, "O10": -1.02, "O11": -1.06, "O12": -1.06, "O13": -1.04}, "mean_basin_volumes_Å3": {"Mn": 7.1, "O": 11.3, "F": 10.6}}, "structure": {"cell": {"a": 4.885, "b": 6.951, "c": 7.07, "alpha": 101.63, "beta": 90.64, "gamma": 90.43}, "sites": [["Mn", "1a", 0, 0, 0], ["Mn", "1a", -0.0001, 0.4811, 0.5156], ["Mn", "1a", 0.4652, 0.3441, 0.1473], ["Mn", "1a", 0.4831, 0.323, 0.6676], ["Mn", "1a", 0.4987, 0.8235, 0.6609], ["Mn", "1a", 0.5192, 0.8469, 0.1482], ["Mn", "1a", 0.9654, 0.4767, 0.0126], ["Mn", "1a", 0.9788, 0.9802, 0.5117], ["O", "1a", 0.1444, 0.4703, 0.2576], ["O", "1a", 0.154, 0.2299, 0.5203], ["O", "1a", 0.1703, 0.9612, 0.7435], ["O", "1a", 0.285, 0.3479, 0.9215], ["O", "1a", 0.3198, 0.5726, 0.6378], ["O", "1a", 0.3301, 0.0856, 0.1398], ["O", "1a", 0.648, 0.5893, 0.1396], ["O", "1a", 0.6642, 0.0716, 0.6329], ["O", "1a", 0.6759, 0.8552, 0.9155], ["O", "1a", 0.7859, 0.2493, 0.0194], ["O", "1a", 0.8159, 0.4664, 0.7528], ["O", "1a", 0.8224, 0.7282, 0.5188], ["O", "1a", 0.8316, 0.9702, 0.2545], ["F", "1a", 0.175, 0.7243, 0.019], ["F", "1a", 0.3108, 0.8485, 0.3892], ["F", "1a", 0.6637, 0.3505, 0.3932]], "relaxed_in": "r²SCAN+U (U = 1.7 eV on Mn)", "starting_structure": "a calculated one from the Materials Project"}, "ground_state": {"method": "r²SCAN+U", "program": "our DFT code", "energy_above_hull_meV_per_atom": 60, "magnetic_order": "ferromagnetic", "kind_of_order_is_decided_in_this_method": false}, "notes_on_the_results": {"notes": ["The remaining notes are on the crystal's structure and ground state.", "The crystal comes out as a metal with its U, which suits insulators: a U favours moments, and an order of charges or orbitals that would open a gap can be missed."]}, "run_times": {"this_property": ["Our DFT code, r²SCAN+U single point with Bader charges (24 atoms, 360 k-points, spin-polarised): 6.8 min on 16 vCPUs (Intel Xeon)."]}}